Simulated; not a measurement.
{"formula": "BaZr3O4F6", "space_group": "Fm-3m", "property": "refractive index and optical absorption", "method": {"name": "r²SCAN by independent particles, moved to HSE06's gap, without excitons, local fields, phonons or spin–orbit coupling", "program": "dft", "known_error": "In our tests on 54 crystals with direct gaps over 1.2 eV, it missed the refractive index measured below the gap by 3% on average, while Abbe numbers were about a quarter too high, and absorption near the edge was often only half the measured."}, "notes": ["The onsets share the error of HSE06's gap. In our tests on 19 crystals other than halides to which it gave over 6 eV, HSE06 missed the measured gap, mostly an edge of absorption, by 0.65 eV on average, and was usually too narrow.", "Coordinates of k are in the reciprocal axes of the conventional cell.", "The remaining notes are on the crystal's structure and ground state.", "The gap in r²SCAN is typically 20 to 30% too narrow, by our tests."], "structure": {"cell": {"a": 11.033}, "sites": [["Ba", "8c", 0.25, 0.25, 0.25], ["Zr", "24e", 0.2791, 0, 0], ["O", "32f", 0.3864, 0.3864, 0.3864], ["F", "48h", 0, 0.1645, 0.1645]], "relaxed_in": "r²SCAN", "starting_structure": "a guess, made by putting other elements into another crystal's structure, and relaxing or resizing it with learned potentials"}, "values": {"refractive_index_at_long_wavelengths": 1.85, "electronic_permittivity": 3.42, "refractive_index_at_589_nm": 1.87, "abbe_number": 55, "onset_of_direct_absorption_at_1_per_μm_eV": 6.8, "onset_above_band_gap_eV": 0.63, "onset_of_direct_absorption_at_10_per_μm_eV": 6.96, "direct_absorption_at_589_nm_per_μm": 0, "efficiency_of_an_ideal_solar_cell_0.5_μm_thick_by_direct_absorption_percent": 0.0}, "ground_state": {"method": "r²SCAN", "program": "dft", "energy_above_hull_meV_per_atom": 0, "magnetic_order": "none"}, "notes_on_the_results": {"notes": ["Every transition is moved up by 1.22 eV, which makes the least direct gap 6.24 eV, as in HSE06. The band gap in HSE06 is 6.17 eV, and without phonons nothing is absorbed between the two.", "The transition across r²SCAN's least direct gap, at a point near k = (0.62, 0, 0), is forbidden or nearly so: its Kane energy 2|p|²/m is under 0.01 eV. The first transition at that point whose mean Kane energy is 1 eV or more lies 1.03 eV higher.", "Direct absorption that is under 1 per μm, but can still matter in a thick piece, begins at the least direct gap of 6.24 eV.", "Up to 13 eV, the mean ε₂, smoothed by 0.1 eV, has peaks of 3.7 at 7.2 eV, 7.8 at 9.6 eV and 5.7 at 11.9 eV."]}, "run_times": {"this_property": ["HSE06 single point with band energies (28 atoms, 16 k-points, bands at 3 k-points): 18 s on 16 vCPUs (AMD EPYC).", "r²SCAN single point with independent-particle optics (28 atoms, 4×4×4 k-mesh, 228 bands, k·p interpolation between the k-points): 61 s on 4 vCPUs (AMD EPYC).", "r²SCAN single point with independent-particle optics (28 atoms, 4×4×4 k-mesh, 1 k-point for the optics, 90 empty bands): 19 s on 4 vCPUs (AMD EPYC).", "Together these used 10 vCPU-minutes."]}}